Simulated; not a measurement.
{"formula": "Mg3Se2S", "space_group": "Cc", "property": "point defect", "of": {"defect": "Fe on Mg's site", "site": ["Mg", "4a", 0.0032, 0.2436, 0.5133]}, "method": {"name": "HSE06 supercell at one k-point, with the atoms held where r²SCAN+rVV10 left them after a search in PBEsol, and corrected for its size", "program": "VASP 6.6.1, with our DFT code for the band gap and the permittivities, and pydefect 0.10.1 for the correction", "known_error": "Twelve levels of V to Ni in five semiconductors, none an oxide or halide, lay 0.2 eV too near the valence band on average and up to 0.75."}, "notes": ["Where Fe has a partly filled d or f shell, its levels are less sure, since its structures and spins come from semilocal functionals, and a hybrid too can misplace such a shell.", "An electron that might trap itself beside it wasn't sought. Only the nearest neighbours are listed, so longer bonds may be left out.", "The remaining notes are on the crystal's structure and ground state.", "The gap in r²SCAN+rVV10 is typically 20 to 30% too narrow, by our tests."], "caution": "Some of these results are doubtful; see the notes after them.", "values": {"host_band_gap_eV": 3.85, "stable_charges": [1, 0], "transition_levels": [{"charges": "+1/0", "above_valence_band_eV": 0.97, "below_conduction_band_eV": 2.88}]}, "structure": {"cell": {"a": 7.143, "b": 12.379, "c": 7.138, "beta": 109.4}, "sites": [["Mg", "4a", 0, 0.0774, 0], ["Mg", "4a", 0.0032, 0.2436, 0.5133], ["Mg", "4a", 0.0176, 0.4162, 0.0138], ["Se", "4a", 0.3811, 0.0839, 0.1337], ["Se", "4a", 0.3824, 0.2525, 0.6336], ["S", "4a", 0.3818, 0.4186, 0.1342]], "relaxed_in": "r²SCAN+rVV10", "starting_structure": "a calculated one from the Alexandria database"}, "ground_state": {"method": "r²SCAN+rVV10", "program": "our DFT code", "energy_above_hull_meV_per_atom": 39, "magnetic_order": "none"}, "notes_on_the_results": {"notes": ["Charges from +2 to −2 were calculated, in a supercell of 48 atoms whose images lie 10.9 Å apart. There, at one mean-value k-point, away from Γ, VASP relaxed 27 defect structures with PBEsol, and then, with r²SCAN+rVV10, the best at each charge that the defect held. A relaxation stops, often at its first step in the second functional, once it is predicted to gain under 4 meV more in the first or 8 meV in the second, and that gain is counted. One that runs out of steps may have up to 50 meV left. The size correction (after Kumagai and Oba) uses a static permittivity of 6.5. Of three sites it is on the one that is lowest at a charge of 0, by 0.07 and 0.14 eV in PBEsol. Its other charges were started only there, and on another site its levels may differ.", "VASP then ran HSE06 on three of the defect's structures and on the perfect cell, with the atoms held. Those are the states that were stable in r²SCAN or might become so, with any other spin that lay lowest in PBEsol but that neither of the two could hold, and the hybrid hasn't tested any other charge. The valence-band top is the perfect cell's highest level, moved by r²SCAN's step from its k-point to the true top, and the gap of 3.8 eV is HSE06's by our DFT code.", "As the Fermi level rises through the gap, the defect's charge goes from +1 to 0. (+1/0) lies 0.97 eV above the valence-band top and 2.88 eV below the conduction-band bottom. No negative state was found to be stable in the gap (though the crossing (0/−1) lies only 0.04 eV inside the conduction band).", "Counting from the valence-band top, the study from r²SCAN+rVV10's energies, in the same gap, has (+1/0) at 1.50 eV; (0/−1) at 3.62 eV.", "At a charge of 0, with four unpaired electrons and 97% of the atoms' spin on one Fe, it has 1 S at 2.37 Å and 3 Se at 2.50 Å, where Mg had 1 S at 2.45 Å and 3 Se at 2.56 Å. At a charge of +1, with five unpaired electrons and 88% of the atoms' spin on one Fe, it has 1 S at 2.32 Å and 3 Se at 2.43 Å, where Mg had 1 S at 2.45 Å and 3 Se at 2.56 Å.", "HSE06 often makes so wide a gap too narrow, by a few tenths of an eV or, in the widest, by over 2 eV, so levels may lie further from one edge or both than is given, and one just inside the true gap may be missed."]}, "run_times": {"this_property": ["Our DFT code, r²SCAN single point (12 atoms, 36 k-points): 11 s on 4 vCPUs (Intel Xeon Platinum 8488C).", "Our DFT code, r²SCAN single point (12 atoms, 135 k-points): 3 s on one H100 GPU.", "Our DFT code, r²SCAN single point with band energies, 3 runs (12 atoms): from 11 s (36 k-points, bands at 13 k-points) to 34 s (36 k-points, bands at 78 k-points) on 4 vCPUs, summing to 62 s.", "Our DFT code, HSE06 single point with band energies (12 atoms, 3×3×3 k-mesh, bands at 3 k-points): 65 s on 16 vCPUs (AMD EPYC).", "Our DFT code, r²SCAN DFPT Γ-point phonons, permittivity and Born charges with their ground state (12 atoms, 36 k-points, further k-points of its own for the field's response): 52 s on 16 vCPUs (AMD EPYC).", "pydefect, finite-size charge corrections, 26 runs: 2 to 3 s each on 4 vCPUs, summing to 60 s.", "Its runs, timed or not, include those on the perfect crystal, and the semilocal search for the defect's structures."]}}